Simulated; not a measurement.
{"step": "BN(C(CH3)(NCH(CH3)2))(CH(CH3)2)* → iPr-amd* + B*", "abbreviations": {"iPr-amd": "N,N'-diisopropylacetamidinate, C8H17N2"}, "face": "Cu(111)", "about": "Part of a network of reactions for the thermal atomic layer deposition of Cu on itself. The slab was cut from the crystal at rev-vdW-DF2's lattice (a = 3.608 Å), and is 6.2 Å thick, with its lowest 50% of atoms held. In rev-vdW-DF2's tests of this slab with Cl, CO and an adatom, a finer k-mesh than the energies' moved an energy of adsorption by up to 0.02 eV (1.4%), a wider cell (where the site was the same) by 0.03 eV (2.2%), and more held layers by 0.04 eV (3.0%), where the percentages are of those energies' mean size.", "method": "Plane-wave PAW DFT in our DFT code. rev-vdW-DF2 made the structures and vibrations, from starts that learned potentials proposed, and r²SCAN+rVV10, optB88-vdW and RPBE are single points on those structures. optB88-vdW is close kin to rev-vdW-DF2, so their agreement shows little, and RPBE has no dispersion, so it binds large fragments too weakly. A star marks what is adsorbed. Each fragment is alone in its cell on a clean face, where a film that grows is crowded and rough. Energies are electronic, with no zero-point energy unless they say so. The slab is Cu100, with its lowest 50 atoms held, in a cell of 1.41 nm² by 25 Å, with a dipole correction. Its k-mesh is 2×2 shifted for structures and 3×3 shifted for energies, which are extrapolated from a Gaussian smearing of 0.2 eV. Each energy had a search for lower electronic states. rev-vdW-DF2's also tested for a magnet, and the other methods have spin only where it found one. Wavenumbers are with the slab held still, so by the reduced mass the stretch of a bond to one of its atoms is too low, by up to about half where that atom is much the lighter. Reactants and products are each at their lowest found, and apart, from runs that aren't among those timed here. Atoms count as bonded within 1.22 times the sum of their covalent radii plus 0.1 Å, and hollows of different stacking aren't told apart.", "search": "The learned potential PET-MAD began 18 scans and 40 guesses with the bonds half made, and refined the lowest, which it also tried at 24 other places. Another learned potential climbed from 32 copies of the lowest tops. DFT tried 3 of the lowest paths, and a lower one may exist. Moves between sites and conformers are taken to be faster than the step. One calculator jumped between all these structures, which is the likely cause of any warning on its trajectory's energy.", "known_errors": ["Against 15 barriers of small molecules on Ru, Rh, Ir and NiAl, derived from measurements (three are those of functionals that match molecular beams, one of them RPBE), the mean absolute error was 0.41 eV (46% of the mean size) in rev-vdW-DF2, 0.50 (55%) in r²SCAN+rVV10, 0.35 (39%) in optB88-vdW and 0.16 (18%) in RPBE. On average rev-vdW-DF2 put the 7 from the gas 0.56 eV (77%) too low, the 5 splittings on the surface 0.29 eV (31%) too low and the 3 recombinations 0.28 eV (22%) too high. In rev-vdW-DF2, 29 differences between them of over 0.2 eV (0.87 on average) were 58% off, and 86% had the right sign. So rev-vdW-DF2 missed our pass mark (0.2 eV and 25%, with differences under 50% off and 85% right in sign). RPBE met it. Trends between faces are barely tested. No measured case had a halogen, a precursor or a large ligand, or was on Mo or a silicide.", "A random 162 steps were searched again on PET-MAD alone, about three times as hard and from another seed. In rev-vdW-DF2 its top was over 0.1 eV lower (about 14% of a typical barrier) in 24, and that much higher in 11. Only 10 of the lower ones were converged saddles that lead to the products, and those were at most 0.5 eV lower.", "As a test of the program alone, VASP made r²SCAN+rVV10 single points on the same structures for 1099 steps of smaller fragments without spin. Its barriers differed from our DFT code's by a mean 0.004 eV (0.6% of their mean size), and by at most 0.03."], "outcome": "The top is a saddle that was converged on DFT's forces, with a negative curvature along its mode. DFT relaxations from its two sides gave the structures before and after it. Those could stop at 0.05 eV/Å, so either may be a shelf and no true minimum.", "top_above_the_reactants_eV": {"rev-vdW-DF2": 2.14, "r²SCAN+rVV10": 2.02, "optB88-vdW": 2.17, "RPBE": 2.48, "range": "0.46 eV, 21% of their mean size (0.15 eV without RPBE)"}, "reaction_energy_eV": {"rev-vdW-DF2": 2.03, "r²SCAN+rVV10": 1.85, "optB88-vdW": 2.04, "RPBE": 2.27, "range": "0.42 eV, 21% of their mean size (0.19 eV without RPBE)", "signs": "agree"}, "rates": {"about": "By transition-state theory, at kT/h over the highest in free energy of the top and the two sides, with no tunnelling, diffusion or count of equivalent paths. Where two fragments meet, a constant is per site, and is to be multiplied by both coverages. The adsorbate's atoms vibrate harmonically on a rigid slab, with imaginary modes and those under 50 cm⁻¹ raised to that, which understates the entropy of what is loosely bound.", "°C": [200, 300, 400], "forward": {"rev-vdW-DF2_zero_point_change_to_the_top_eV": -0.06, "rev-vdW-DF2_prefactor_over_the_top_at_300_°C_per_s": "1.7e+12", "log10_rate_constant_per_s": {"rev-vdW-DF2": [-10.0, -6.1, -3.3], "r²SCAN+rVV10": [-8.6, -5.0, -2.4], "optB88-vdW": [-10.3, -6.3, -3.6], "RPBE": [-13.5, -9.0, -5.8], "range": [4.9, 4.0, 3.4], "range_without_RPBE": [1.7, 1.3, 1.2]}}, "backward": {"rev-vdW-DF2_zero_point_change_to_the_top_eV": 0.0, "rev-vdW-DF2_prefactor_over_the_top_at_300_°C_per_s": "1.8e+12", "log10_rate_constant_per_s": {"rev-vdW-DF2": [11.0, 11.2, 11.4], "r²SCAN+rVV10": [10.5, 10.8, 11.0], "optB88-vdW": [10.8, 11.0, 11.2], "RPBE": [10.0, 10.4, 10.7], "range": [1.0, 0.8, 0.7], "range_without_RPBE": [0.5, 0.4, 0.4]}}}, "in_rev-vdW-DF2": {"apart": {"BN(C(CH3)(NCH(CH3)2))(CH(CH3)2)*": "B to 4 Cu; N to 1 Cu", "B*": "B to 4 Cu", "iPr-amd*": "N to 1 Cu (×2)"}, "along_the_path": {"before": {"eV_against_the_top_on_the_structures_mesh": -2.17, "parting_B1–N2_Å": 1.44, "bonded": "B to 4 Cu; N to 1 Cu"}, "top": {"eV_against_the_top_on_the_structures_mesh": 0.0, "parting_B1–N2_Å": 2.53, "bonded": "B to 4 Cu; N to 1 Cu (×2)"}, "after": {"eV_against_the_top_on_the_structures_mesh": -0.25, "parting_B1–N2_Å": 3.67, "bonded": "B to 4 Cu; N to 2 Cu; N to 1 Cu"}}, "at_the_top": {"bonds_to_the_slab_Å": {"B1–Cu(s)": [1.87, 1.88, 2.12, 2.13], "N2–Cu(s)": [2.0], "N8–Cu(s)": [1.99]}, "own_bonds_Å": {"N2–C3": 1.34, "C3–C4": 1.51, "C3–N8": 1.33, "N8–C9": 1.48, "C9–C11": 1.53, "C9–C15": 1.53, "N2–C19": 1.48, "C19–C21": 1.53, "C19–C25": 1.53}, "bader_charge_e": -0.41, "bader_charges_e": {"B1": -0.02, "N2": -1.08, "C3": 1.02, "C4": 0.02, "N8": -1.1, "C9": 0.34, "C11": 0.02, "C15": 0.02, "C19": 0.34, "C21": 0.02, "C25": 0.02}, "work_function_eV": {"clean": 5.04, "with_it": 4.16}, "d_band_centre_of_the_bonded_atoms_when_clean_eV": -2.45, "largest_move_of_a_slab_atom_Å": 0.41, "wavenumbers_cm-1": "65i 22 62 67 71 89 136 140 144 158 179 197 219 225 251 278 298 309 313 352 384 406 415 434 455 569 577 673 695 762 787 857 891 893 907 925 927 990 1007 1028 1108 1111 1114 1118 1145 1168 1263 1277 1298 1317 1339 1344 1352 1364 1366 1400 1411 1421 1423 1429 1432 1438 1441 1445 1451 1465 1472 2681 2742 2916 2925 2938 2940 2971 2982 2989 2997 2999 3008 3011 3026 3028 3072 3115", "structure_Å": "B1 0.00 0.00 0.82; N2 1.75 -1.20 2.21; C3 1.18 -2.23 2.85; C4 1.07 -2.19 4.36; H5 0.94 -3.19 4.78; H6 1.95 -1.74 4.81; H7 0.20 -1.58 4.64; N8 0.66 -3.24 2.15; C9 -0.04 -4.38 2.78; H10 -0.43 -4.95 1.90; C11 -1.30 -4.03 3.56; H12 -1.11 -3.65 4.57; H13 -1.92 -4.93 3.67; H14 -1.89 -3.28 3.01; C15 0.90 -5.38 3.47; H16 1.30 -5.03 4.43; H17 1.75 -5.62 2.81; H18 0.35 -6.32 3.66; C19 2.50 -0.11 2.88; H20 2.77 0.56 2.04; C21 1.70 0.79 3.83; H22 2.25 1.73 3.97; H23 1.54 0.35 4.83; H24 0.73 1.03 3.39; C25 3.85 -0.58 3.44; H26 4.46 0.30 3.71; H27 4.40 -1.15 2.67; H28 3.76 -1.21 4.33; Cu(s) 1.77 -1.03 0.22; Cu(s) 0.79 1.46 -0.05; Cu(s) -0.91 -1.40 -0.04; Cu(s) -1.74 1.00 0.14; Cu(s) 0.65 -3.36 0.16"}}, "notes": ["Whatever has over nine atoms other than H is in a wider cell than the rest. Each energy is taken against its own cell's clean slab."], "run_times": ["a search for a fragment's poses with the learned potential PET-MAD (128 atoms): 1,226 s on 16 vCPUs (AMD EPYC).", "a search for a step's saddles with the learned potential PET-MAD (128 atoms): 1,122 s on 16 vCPUs (Intel Xeon).", "rev-vdW-DF2 search for a saddle and its ends in our DFT code, with the learned potential PET-MAD choosing the steps (128 atoms): 4,476 s on 16 vCPUs (Intel Xeon).", "rev-vdW-DF2 relaxation of a slab in our DFT code (100 atoms): 52 s on 16 vCPUs (AMD EPYC).", "rev-vdW-DF2 single point on a slab in our DFT code, with a search for lower electronic states, 3 runs (100 to 128 atoms): 39 to 1,189 s each on 16 vCPUs (AMD EPYC, Intel Xeon).", "r²SCAN+rVV10 single point on a slab in our DFT code, with a search for lower electronic states, 2 runs (100 to 128 atoms): 264 to 1,122 s each on 16 vCPUs (AMD EPYC, Intel Xeon).", "optB88-vdW single point on a slab in our DFT code, with a search for lower electronic states, 2 runs (100 to 128 atoms): 194 s each on 16 vCPUs (Intel Xeon).", "RPBE single point on a slab in our DFT code, with a search for lower electronic states, 2 runs (100 to 128 atoms): 118 to 186 s each on 16 vCPUs (Intel Xeon).", "searches for saddles and their ends with a learned potential, and not DFT (128 atoms): 21 s on one shared H100.", "rev-vdW-DF2 force constants of an adsorbate by finite differences in our DFT code, 5 runs (128 atoms): 1,827 to 3,698 s each on 16 vCPUs (AMD EPYC, Intel Xeon)."]}